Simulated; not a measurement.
{"formula": "Li4Sr3Si2N6", "space_group": "C2/m", "property": "lattice thermal conductivity", "of": {"temperature_K": 300}, "method": {"name": "the phonons' Boltzmann equation with three-phonon, four-phonon and isotope scattering, and wave-like tunnelling between branches, on forces from r²SCAN", "program": "The DFT code, phono3py 4.13 and FourPhonon 1.3, with our own scripts for the force constants", "known_error": "In our test of r²SCAN near 300 K on 44 crystals that are bonded in three dimensions, it lay typically 13% above single crystals' measured values and 50% above polycrystals', and one in ten was off by a factor of 2."}, "notes": ["The crystal is taken as perfectly ordered, and any mixing of its elements on one kind of site, as in a solid solution, would usually lower the conductivity, and greatly if their masses differ widely.", "The conductivity is a mean over directions, for the perfect lattice as it is at 0 K, whether or not that survives to this temperature.", "The force constants were fitted to the forces in 92 randomly displaced supercells, with Born charges found by perturbation theory with r²SCAN.", "The strongest bonds set the cubic forces' share, which says little of a loosely held atom.", "The carriers' medians are weighted by the heat that each mode carries, and that of the free path needn't be the product of the other two. These medians follow whichever modes still carry the heat, so more scattering can raise them.", "Branches are counted from the lowest at each wavevector.", "The phonons' mesh has 490 wavevectors, and a listed mode's share of the heat is that of all its equivalent wavevectors together. The modes nearest Γ also stand for the longer waves that the mesh misses, so their shares, and those of the lowest frequencies, depend on the mesh.", "Tunnelling between branches is in the conductivity, and is left out of the shares of the heat and of the medians.", "An element's sites are numbered in the order in which the structure lists them.", "Wavevectors q are in the reciprocal axes of the conventional cell. After ≡ comes the shortest equivalent one.", "The remaining notes are on the crystal's structure and ground state.", "The gap in r²SCAN is typically 20 to 30% too narrow, by our tests."], "values": {"conductivity_W_per_m_K": 3.1, "conductivity_by_axis_W_per_m_K": {"a": 3.2, "b": 2.9, "c": 3.1}, "principal_conductivities_W_per_m_K": [2.7, 2.9, 3.6], "isotopically_pure_conductivity_W_per_m_K": 3.1, "conductivity_in_100_nm_grains_W_per_m_K": 2.5, "conductivity_by_axis_within_one_100_nm_grain_W_per_m_K": {"a": 2.5, "b": 2.3, "c": 2.7}, "frequency_below_which_heat_is_carried_in_100_nm_grains_cm-1": {"50%": 92, "90%": 415}, "percent_of_heat_by_the_lowest_three_branches_in_100_nm_grains": 44, "lattice_thermal_diffusivity_mm2_per_s": 1.3, "isochoric_heat_capacity_MJ_per_m3_K": 2.46, "heat_carriers": {"median_free_path_nm": 13, "median_speed_km_per_s": 3.0, "median_lifetime_ps": 4.7, "percent_of_heat_capacity_that_carries_half_the_heat": 1.1}, "frequency_below_which_heat_is_carried_cm-1": {"50%": 78, "90%": 350}, "percent_of_heat_by_frequency_cm-1": {"0 to 100": 63, "100 to 200": 17, "200 to 300": 8, "300 to 400": 3, "400 to 500": 3, "500 to 600": 2, "over 600": 3}, "percent_of_heat_by_branch": {"1": 8, "2": 25, "3": 18, "4": 15, "5": 5, "6": 2, "7 to 45": 27}, "modes_that_carry_the_most_heat": [{"branch": 3, "at": "q = (1/7, 0, 0)", "equivalent_wavevectors": 2, "frequency_cm-1": 52, "speed_km_per_s": 6.3, "lifetime_ps": 16, "percent_of_heat": 4.2}, {"branch": 3, "at": "q = (0, 1/5, 0)", "equivalent_wavevectors": 2, "frequency_cm-1": 43, "speed_km_per_s": 5.9, "lifetime_ps": 19, "percent_of_heat": 3.8}, {"branch": 2, "at": "q = (1/7, 0, 0)", "equivalent_wavevectors": 2, "frequency_cm-1": 34, "speed_km_per_s": 4.1, "lifetime_ps": 25, "percent_of_heat": 2.8}, {"branch": 2, "at": "q = (0, 1/5, 0)", "equivalent_wavevectors": 2, "frequency_cm-1": 31, "speed_km_per_s": 4.3, "lifetime_ps": 25, "percent_of_heat": 2.7}, {"branch": 2, "at": "q = (0, 1/5, 1/7)", "equivalent_wavevectors": 4, "frequency_cm-1": 43, "speed_km_per_s": 3.7, "lifetime_ps": 18, "percent_of_heat": 2.7}, {"branch": 4, "at": "q = (1/7, 1/5, 0)", "equivalent_wavevectors": 4, "frequency_cm-1": 71, "speed_km_per_s": 6.0, "lifetime_ps": 6.7, "percent_of_heat": 2.6}, {"branch": 4, "at": "q = (0, 1/5, 1/7)", "equivalent_wavevectors": 4, "frequency_cm-1": 70, "speed_km_per_s": 5.9, "lifetime_ps": 6.3, "percent_of_heat": 2.4}, {"branch": 4, "at": "q = (1/7, 0, 1/7)", "equivalent_wavevectors": 2, "frequency_cm-1": 82, "speed_km_per_s": 6.5, "lifetime_ps": 9.7, "percent_of_heat": 2.3}], "heat_capacity_weighted_anharmonic_linewidth_percent_of_frequency": 2.8, "cubic_forces_at_classical_thermal_displacements_percent_of_harmonic": 16, "four_phonon_percent_of_heat_carrying_phonons_scattering": 10, "tunnelling_percent_of_conductivity": 13}, "structure": {"cell": {"a": 6.116, "b": 9.649, "c": 6.193, "beta": 89.73}, "sites": [["Li", "8j", 0.1382, 0.324, 0.1206], ["Sr", "2a", 0, 0, 0], ["Sr", "4h", 0, 0.1919, 0.5], ["Si", "4i", 0.39, 0, 0.3277], ["N", "4i", 0.3185, 0, 0.6212], ["N", "8j", 0.1991, 0.3499, 0.7956]], "relaxed_in": "r²SCAN", "starting_structure": "a calculated one from the Materials Project"}, "ground_state": {"method": "r²SCAN", "program": "dft", "energy_above_hull_meV_per_atom": 0, "magnetic_order": "none"}, "notes_on_the_results": {"notes": ["The direction of the lowest principal value lies 44° from c.", "The conductivity would be 12% higher without four-phonon scattering, and 1% lower in the relaxation-time approximation.", "Our own correction for the longest sound waves, which phono3py's mesh samples poorly, gives 13% of the conductivity.", "The grains' walls are taken to scatter every phonon. The conductivity in grains includes 0.39 W/(m K) of tunnelling, which was calculated again with the walls' scattering added to the modes' widths. The values by axis within one grain include tunnelling.", "Tunnelling isn't calculated again for the mean values without four-phonon scattering and with one isotope of each element, but is held at 0.39 W/(m K).", "By the fitted force constants, the lowest optical mode at Γ is 44 cm⁻¹, with 81% of its kinetic energy on Sr (69% on Sr1 and 12% on Sr2); and the lowest mode of the waves that double the cell, at q = (1, 0, 1/2) ≡ (0, 1, 1/2), is 44 cm⁻¹, with 96% of its kinetic energy on Sr (90% on Sr1). A mode can be low because its atoms are heavy, so these shares needn't show which atom is held most loosely.", "A separate calculation of its harmonic spectrum, by frozen waves, found no imaginary mode at its own wavevectors."]}, "run_times": {"this_property": ["Drawing of randomly displaced supercells: 2 s on 4 vCPUs (AMD EPYC).", "r²SCAN single point, 66 runs: from 5 s (75 atoms, 4 k-points) to 13 s (75 atoms, 2×2×2 k-mesh) on 16 vCPUs (AMD EPYC), summing to 9.5 min.", "r²SCAN single point, 30 runs: from 11 s (45 atoms, 6 k-points) to 18 s (75 atoms, 3 k-points) on 4 vCPUs (AMD EPYC), summing to 7.1 min.", "r²SCAN DFPT permittivity and Born charges with their ground state (15 atoms, 72 k-points, further k-points of its own for the field's response): 15 s on 16 vCPUs (AMD EPYC).", "phono3py and FourPhonon, phonon Boltzmann transport with three-phonon scattering and randomly sampled four-phonon processes, after a fit of force constants to given forces (15 atoms, 490 three-phonon q-points): 8.8 min on 16 vCPUs (AMD EPYC).", "Together these used 5.4 vCPU-hours."]}}